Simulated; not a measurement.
{"series": "the step Si–Si + H₂ → Si–H + H–Si, at the O vacancy of amorphous Si₄O₅N₂ in a stack of Si₄O₅N₂ on Si(001), by its depth at interface 1, Si(001) under Si₄O₅N₂", "what_changes": "its depth, and with it the local bonds and strain, which differ from site to site", "about": "These values are gathered from the members' own records, and the series may have further members that aren't given here. A pair of members is compared in the methods that have both. The methods disagree on it if two put it in opposite orders, each by more than any stated margin, and it's otherwise too close to tell if one is within that margin. Signs are counted likewise. A percentage is null where the mean size is within the margin. Agreement between methods doesn't show that they're right.", "quantities": [{"quantity": "the barrier from the start, in eV", "methods_and_checks": ["Plane-wave PAW DFT, with waves that fade out about a cutoff of 510 eV and end at 561, the one k-point (¼, ¼, ¼) and 0.01 eV of Gaussian smearing. A learned potential proposed each route, and r²SCAN and HSE06 each relaxed its ends and its elastic band, unless a member's note says otherwise. The other hybrids are single points on HSE06's path, and the other functionals on r²SCAN's. Each member has its own lowest route, so the partner atoms can differ, as well as what the series changes. A route has a start and an end. Each is this route's own local minimum, with the reactants or the products side by side, and their lowest form can lie well under it. A site alone was relaxed once from the clean stack's structure, with no search for lower forms. Against 10 measured activation energies of H₂'s reaction with dangling bonds and of the H's loss, with zero-point terms, HSE06 was 0.35 eV off on average (16% of their size). That missed our marks, but beat predicting no change between like cases. The others' mean misses were: HISS 0.36 eV (17%), r²SCAN 0.39 eV (18%). At the Si and Ge of a channel, its barriers counted from H₂ in the gas were on average 0.33 eV too low (21%), and its energies to free an H atom 0.48 eV too high (18%). Some of the measured barriers count from H₂ dissolved in the oxide, which could move that first error by 0.1 eV (6%) either way. Those are all in Si, SiGe, SiC or SiO₂, and no other material's, passivant's or step's energy was checked."], "members": [{"member": "at a depth of 0.3 Å (O224, which was bonded to three O and one N)", "HSE06": 1.44, "HISS": 1.5, "r²SCAN": 1.4, "r²SCAN+rVV10": 1.4, "RPBE": 1.48}, {"member": "at a depth of 1.9 Å (O231, which was bonded to three N and one O)", "HSE06": 1.84, "HISS": 2.0, "r²SCAN": 1.77, "r²SCAN+rVV10": 1.77, "RPBE": 1.72}], "agreement": {"margin": 0.05, "all methods": {"on_each_member's_sign": {"agree": 2, "disagree": 0}, "on_each_pair's_order": {"agree": 1, "disagree": 0}}, "HISS against HSE06": {"on_each_member's_sign": {"agree": 2, "disagree": 0}, "on_each_pair's_order": {"agree": 1, "disagree": 0}, "mean_difference": 0.11, "mean_absolute_difference_as_percent_of_the_mean_size": 6.7, "mean_absolute_difference_in_changes_between_members_as_percent_of_their_mean_size": 25.0}, "r²SCAN against HSE06": {"on_each_member's_sign": {"agree": 2, "disagree": 0}, "on_each_pair's_order": {"agree": 1, "disagree": 0}, "mean_difference": -0.055, "mean_absolute_difference_as_percent_of_the_mean_size": 3.4, "mean_absolute_difference_in_changes_between_members_as_percent_of_their_mean_size": 7.5}, "r²SCAN+rVV10 against HSE06": {"on_each_member's_sign": {"agree": 2, "disagree": 0}, "on_each_pair's_order": {"agree": 1, "disagree": 0}, "mean_difference": -0.055, "mean_absolute_difference_as_percent_of_the_mean_size": 3.4, "mean_absolute_difference_in_changes_between_members_as_percent_of_their_mean_size": 7.5}, "RPBE against HSE06": {"on_each_member's_sign": {"agree": 2, "disagree": 0}, "on_each_pair's_order": {"agree": 1, "disagree": 0}, "mean_difference": -0.04, "mean_absolute_difference_as_percent_of_the_mean_size": 4.9, "mean_absolute_difference_in_changes_between_members_as_percent_of_their_mean_size": 40.0}}}, {"quantity": "the reverse barrier, in eV", "methods_and_checks": ["Plane-wave PAW DFT, with waves that fade out about a cutoff of 510 eV and end at 561, the one k-point (¼, ¼, ¼) and 0.01 eV of Gaussian smearing. A learned potential proposed each route, and r²SCAN and HSE06 each relaxed its ends and its elastic band, unless a member's note says otherwise. The other hybrids are single points on HSE06's path, and the other functionals on r²SCAN's. Each member has its own lowest route, so the partner atoms can differ, as well as what the series changes. A route has a start and an end. Each is this route's own local minimum, with the reactants or the products side by side, and their lowest form can lie well under it. A site alone was relaxed once from the clean stack's structure, with no search for lower forms. Against 10 measured activation energies of H₂'s reaction with dangling bonds and of the H's loss, with zero-point terms, HSE06 was 0.35 eV off on average (16% of their size). That missed our marks, but beat predicting no change between like cases. The others' mean misses were: HISS 0.36 eV (17%), r²SCAN 0.39 eV (18%). At the Si and Ge of a channel, its barriers counted from H₂ in the gas were on average 0.33 eV too low (21%), and its energies to free an H atom 0.48 eV too high (18%). Some of the measured barriers count from H₂ dissolved in the oxide, which could move that first error by 0.1 eV (6%) either way. Those are all in Si, SiGe, SiC or SiO₂, and no other material's, passivant's or step's energy was checked."], "members": [{"member": "at a depth of 0.3 Å (O224, which was bonded to three O and one N)", "HSE06": 2.29, "HISS": 2.54, "r²SCAN": 2.22, "r²SCAN+rVV10": 2.18, "RPBE": 2.07}, {"member": "at a depth of 1.9 Å (O231, which was bonded to three N and one O)", "HSE06": 2.17, "HISS": 2.36, "r²SCAN": 2.12, "r²SCAN+rVV10": 2.11, "RPBE": 2.06}], "agreement": {"margin": 0.05, "all methods": {"on_each_member's_sign": {"agree": 2, "disagree": 0}, "on_each_pair's_order": {"agree": 0, "disagree": 0, "too_close_to_tell": 1}}, "HISS against HSE06": {"on_each_member's_sign": {"agree": 2, "disagree": 0}, "on_each_pair's_order": {"agree": 1, "disagree": 0}, "mean_difference": 0.22, "mean_absolute_difference_as_percent_of_the_mean_size": 9.9, "mean_absolute_difference_in_changes_between_members_as_percent_of_their_mean_size": 50.0}, "r²SCAN against HSE06": {"on_each_member's_sign": {"agree": 2, "disagree": 0}, "on_each_pair's_order": {"agree": 1, "disagree": 0}, "mean_difference": -0.06, "mean_absolute_difference_as_percent_of_the_mean_size": 2.7, "mean_absolute_difference_in_changes_between_members_as_percent_of_their_mean_size": 16.7}, "r²SCAN+rVV10 against HSE06": {"on_each_member's_sign": {"agree": 2, "disagree": 0}, "on_each_pair's_order": {"agree": 1, "disagree": 0}, "mean_difference": -0.085, "mean_absolute_difference_as_percent_of_the_mean_size": 3.8, "mean_absolute_difference_in_changes_between_members_as_percent_of_their_mean_size": 41.7}, "RPBE against HSE06": {"on_each_member's_sign": {"agree": 2, "disagree": 0}, "on_each_pair's_order": {"agree": 0, "disagree": 0, "too_close_to_tell": 1}, "mean_difference": -0.165, "mean_absolute_difference_as_percent_of_the_mean_size": 7.4, "mean_absolute_difference_in_changes_between_members_as_percent_of_their_mean_size": 91.7}}}, {"quantity": "the reaction energy, in eV", "methods_and_checks": ["Plane-wave PAW DFT, with waves that fade out about a cutoff of 510 eV and end at 561, the one k-point (¼, ¼, ¼) and 0.01 eV of Gaussian smearing. A learned potential proposed each route, and r²SCAN and HSE06 each relaxed its ends and its elastic band, unless a member's note says otherwise. The other hybrids are single points on HSE06's path, and the other functionals on r²SCAN's. Each member has its own lowest route, so the partner atoms can differ, as well as what the series changes. A route has a start and an end. Each is this route's own local minimum, with the reactants or the products side by side, and their lowest form can lie well under it. A site alone was relaxed once from the clean stack's structure, with no search for lower forms. Against 10 measured activation energies of H₂'s reaction with dangling bonds and of the H's loss, with zero-point terms, HSE06 was 0.35 eV off on average (16% of their size). That missed our marks, but beat predicting no change between like cases. The others' mean misses were: HISS 0.36 eV (17%), r²SCAN 0.39 eV (18%). At the Si and Ge of a channel, its barriers counted from H₂ in the gas were on average 0.33 eV too low (21%), and its energies to free an H atom 0.48 eV too high (18%). Some of the measured barriers count from H₂ dissolved in the oxide, which could move that first error by 0.1 eV (6%) either way. Those are all in Si, SiGe, SiC or SiO₂, and no other material's, passivant's or step's energy was checked."], "members": [{"member": "at a depth of 0.3 Å (O224, which was bonded to three O and one N)", "HSE06": -0.86, "HISS": -1.05, "r²SCAN": -0.82, "r²SCAN+rVV10": -0.78, "RPBE": -0.59}, {"member": "at a depth of 1.9 Å (O231, which was bonded to three N and one O)", "HSE06": -0.33, "HISS": -0.36, "r²SCAN": -0.35, "r²SCAN+rVV10": -0.34, "RPBE": -0.34}], "agreement": {"margin": 0.05, "all methods": {"on_each_member's_sign": {"agree": 2, "disagree": 0}, "on_each_pair's_order": {"agree": 1, "disagree": 0}}, "HISS against HSE06": {"on_each_member's_sign": {"agree": 2, "disagree": 0}, "on_each_pair's_order": {"agree": 1, "disagree": 0}, "mean_difference": -0.11, "mean_absolute_difference_as_percent_of_the_mean_size": 18.5, "mean_absolute_difference_in_changes_between_members_as_percent_of_their_mean_size": 30.2}, "r²SCAN against HSE06": {"on_each_member's_sign": {"agree": 2, "disagree": 0}, "on_each_pair's_order": {"agree": 1, "disagree": 0}, "mean_difference": 0.01, "mean_absolute_difference_as_percent_of_the_mean_size": 5.0, "mean_absolute_difference_in_changes_between_members_as_percent_of_their_mean_size": 11.3}, "r²SCAN+rVV10 against HSE06": {"on_each_member's_sign": {"agree": 2, "disagree": 0}, "on_each_pair's_order": {"agree": 1, "disagree": 0}, "mean_difference": 0.035, "mean_absolute_difference_as_percent_of_the_mean_size": 7.6, "mean_absolute_difference_in_changes_between_members_as_percent_of_their_mean_size": 17.0}, "RPBE against HSE06": {"on_each_member's_sign": {"agree": 2, "disagree": 0}, "on_each_pair's_order": {"agree": 1, "disagree": 0}, "mean_difference": 0.13, "mean_absolute_difference_as_percent_of_the_mean_size": 23.5, "mean_absolute_difference_in_changes_between_members_as_percent_of_their_mean_size": 52.8}}}, {"quantity": "the top's height over the separated reactants, with the site neutral, any molecule in the gas and any carrier at the band edge of Si, in eV", "methods_and_checks": ["Plane-wave PAW DFT, with waves that fade out about a cutoff of 510 eV and end at 561, the one k-point (¼, ¼, ¼) and 0.01 eV of Gaussian smearing. A learned potential proposed each route, and r²SCAN and HSE06 each relaxed its ends and its elastic band, unless a member's note says otherwise. The other hybrids are single points on HSE06's path, and the other functionals on r²SCAN's. Each member has its own lowest route, so the partner atoms can differ, as well as what the series changes. A route has a start and an end. Each is this route's own local minimum, with the reactants or the products side by side, and their lowest form can lie well under it. A site alone was relaxed once from the clean stack's structure, with no search for lower forms. Against 10 measured activation energies of H₂'s reaction with dangling bonds and of the H's loss, with zero-point terms, HSE06 was 0.35 eV off on average (16% of their size). That missed our marks, but beat predicting no change between like cases. The others' mean misses were: HISS 0.36 eV (17%), r²SCAN 0.39 eV (18%). At the Si and Ge of a channel, its barriers counted from H₂ in the gas were on average 0.33 eV too low (21%), and its energies to free an H atom 0.48 eV too high (18%). Some of the measured barriers count from H₂ dissolved in the oxide, which could move that first error by 0.1 eV (6%) either way. Those are all in Si, SiGe, SiC or SiO₂, and no other material's, passivant's or step's energy was checked."], "members": [{"member": "at a depth of 0.3 Å (O224, which was bonded to three O and one N)", "HSE06": 2.02, "HISS": 2.05, "r²SCAN": 1.96, "r²SCAN+rVV10": 1.88, "RPBE": 2.34}, {"member": "at a depth of 1.9 Å (O231, which was bonded to three N and one O)", "HSE06": 2.27, "HISS": 2.38, "r²SCAN": 2.14, "r²SCAN+rVV10": 2.04, "RPBE": 2.46}], "agreement": {"margin": 0.05, "all methods": {"on_each_member's_sign": {"agree": 2, "disagree": 0}, "on_each_pair's_order": {"agree": 1, "disagree": 0}}, "HISS against HSE06": {"on_each_member's_sign": {"agree": 2, "disagree": 0}, "on_each_pair's_order": {"agree": 1, "disagree": 0}, "mean_difference": 0.07, "mean_absolute_difference_as_percent_of_the_mean_size": 3.3, "mean_absolute_difference_in_changes_between_members_as_percent_of_their_mean_size": 32.0}, "r²SCAN against HSE06": {"on_each_member's_sign": {"agree": 2, "disagree": 0}, "on_each_pair's_order": {"agree": 1, "disagree": 0}, "mean_difference": -0.095, "mean_absolute_difference_as_percent_of_the_mean_size": 4.4, "mean_absolute_difference_in_changes_between_members_as_percent_of_their_mean_size": 28.0}, "r²SCAN+rVV10 against HSE06": {"on_each_member's_sign": {"agree": 2, "disagree": 0}, "on_each_pair's_order": {"agree": 1, "disagree": 0}, "mean_difference": -0.185, "mean_absolute_difference_as_percent_of_the_mean_size": 8.6, "mean_absolute_difference_in_changes_between_members_as_percent_of_their_mean_size": 36.0}, "RPBE against HSE06": {"on_each_member's_sign": {"agree": 2, "disagree": 0}, "on_each_pair's_order": {"agree": 1, "disagree": 0}, "mean_difference": 0.255, "mean_absolute_difference_as_percent_of_the_mean_size": 11.9, "mean_absolute_difference_in_changes_between_members_as_percent_of_their_mean_size": 52.0}}}]}